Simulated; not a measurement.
{"formula": "Ti2WFe5B2", "space_group": "P4/mbm", "property": "plasma frequency and Fermi velocity", "method": {"name": "r²SCAN", "program": "The DFT code and BoltzTraP2 26.3.1", "known_error": "In our tests on 28 metals, its plasma frequencies missed the measured ones by 13% in the median and were mostly too high, most of all in the magnets Fe and FeSn, at 1.7 and 2.6 times the measured."}, "notes": ["BoltzTraP2 interpolated the bands from 255 irreducible k-points. The sums over the Fermi surface are at 300 K, without spin–orbit coupling. The plasma frequency is Drude's, unscreened. All electrons are taken to have one mean free path λ, which isn't calculated. Correlations that make electrons heavier are left out.", "The remaining notes are on the crystal's structure and ground state.", "r²SCAN puts the magnetic metals Cr, Fe and Co too low in energy beside many of their compounds, so one that has been made can seem unstable, most of all where that element is among its competing phases."], "caution": "Some of these results are doubtful; see the notes after them.", "values": {"plasma_frequency_eV": 0.78, "rms_fermi_velocity_1e5_m_per_s": 1.98, "resistivity_times_mean_free_path_1e-16_ohm_m2": 169, "lowest_plasma_frequency_eV": 0.76, "highest_plasma_frequency_eV": 0.79, "resistivity_times_mean_free_path_along_best_axis_1e-16_ohm_m2": 164, "resistivity_times_mean_free_path_along_worst_axis_1e-16_ohm_m2": 181}, "structure": {"cell": {"a": 8.649, "c": 2.867}, "sites": [["Ti", "4g", 0.174, 0.674, 0], ["W", "2a", 0, 0, 0], ["Fe", "2c", 0, 0.5, 0.5], ["Fe", "8j", 0.0707, 0.2185, 0.5], ["B", "4g", 0.3802, 0.8802, 0]], "relaxed_in": "r²SCAN", "starting_structure": "a calculated one from the Alexandria database"}, "ground_state": {"method": "r²SCAN", "program": "dft", "energy_above_hull_meV_per_atom": 161, "magnetic_order": "none"}, "notes_on_the_results": {"notes": ["The plasma frequency is 0.79 eV in the ab plane and 0.76 along c, with a root mean square of 0.78. On their own k-mesh, these sums have 0.063 states per eV and atom at the Fermi level.", "The resistivity times λ is 164 × 10⁻¹⁶ Ω m² in the ab plane and 181 along c, with a harmonic mean of 169.", "In this method it has few carriers, whose number rests on a slight overlap of the bands, so these figures are only rough."]}, "run_times": {"this_property": ["r²SCAN single point with band energies, 5 runs (20 atoms, 224 k-points): from 16 s (bands at 120 k-points) to 41 s (bands at 320 k-points) on 16 vCPUs (AMD EPYC), summing to 2.3 min.", "BoltzTraP2, band interpolation and Boltzmann transport, 3 runs (20 atoms, 11 bands): from 3 s (54 irreducible k-points) to 5 s (255 irreducible k-points) on 4 vCPUs (Intel Xeon), summing to 11 s.", "Together these used 38 vCPU-minutes."]}}